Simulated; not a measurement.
{"formula": "BiCu2AlSe4", "space_group": "I-42m", "property": "dielectric response", "method": {"name": "r²SCAN perturbation theory for the field, and r²SCAN+rVV10 finite displacements for the vibrations, at 0 K", "program": "dft", "known_error": "In our tests of r²SCAN on salts of Pb or Bi, without spin–orbit coupling, the static permittivity was typically 17% from the measured one and up to 68% (12 crystals), and no electronic permittivity under 10 was compared with a measurement."}, "notes": ["Our six compounds of Cu had electronic permittivities 15 to 38% too high.", "The indices and the reflectance, at normal incidence, hold well below the gap and above the vibrations, and the polarisability is by Clausius and Mossotti's relation. A single permittivity is a mean over directions, and the single index and the reflectance follow from the mean electronic permittivity. The principal indices are listed lowest first, and the birefringence is their spread.", "Tensors have x along a and y in the plane of a and b, and a Born tensor is that of the atom at its site's listed position, with a row for each direction of the field.", "The listed frequencies are harmonic, at Γ and transverse, with each degenerate set given once. Stability away from Γ wasn't calculated.", "The static permittivity is for a cell that keeps its shape, so it leaves out any part from a piezoelectric strain.", "The remaining notes are on the crystal's structure and ground state.", "The ground state's two gaps alone don't show whether spin–orbit coupling has inverted the bands.", "r²SCAN+rVV10 puts Cu's and Ag's filled d levels too high, so such a compound's gap is typically 0.6 to 1.1 eV too narrow, and can close.", "With spin–orbit coupling a gap in r²SCAN+rVV10 is usually too narrow, unless the bands are inverted, so it needn't be nearer the real one than the gap without."], "caution": "Some of these results are doubtful; see the notes after them.", "structure": {"cell": {"a": 5.896, "c": 11.106}, "sites": [["Bi", "2a", 0, 0, 0], ["Cu", "4d", 0, 0.5, 0.25], ["Al", "2b", 0, 0, 0.5], ["Se", "8i", 0.2176, 0.2176, 0.359]], "relaxed_in": "r²SCAN+rVV10", "starting_structure": "a calculated one from the Alexandria database"}, "values": {"static_permittivity": 13.7, "electronic_permittivity": 9.73, "ionic_permittivity": 3.94, "refractive_index": 3.12, "principal_refractive_indices": [2.924, 3.212, 3.212], "birefringence": 0.288, "reflectance_below_the_gap": 0.265, "electronic_polarisability_Å3_per_formula_unit": 34.3, "static_permittivity_tensor": [[15.4, 0, 0], [0, 15.4, 0], [0, 0, 10.2]], "electronic_permittivity_tensor": [[10.3, 0, 0], [0, 10.3, 0], [0, 0, 8.55]], "born_charges_e": [{"site": "Bi", "mean": 2.89, "tensor": [[3.12, 0, 0], [0, 3.12, 0], [0, 0, 2.45]]}, {"site": "Cu", "mean": 0.86, "tensor": [[0.91, 0.05, 0], [-0.05, 0.91, 0], [0, 0, 0.78]]}, {"site": "Al", "mean": 2.55, "tensor": [[2.93, 0, 0], [0, 2.93, 0], [0, 0, 1.78]]}, {"site": "Se", "mean": -1.79, "tensor": [[-1.97, -1.2, -0.21], [-1.2, -1.97, -0.21], [-0.25, -0.25, -1.45]]}], "infrared_active_frequencies_cm-1": [32, 61, 92, 129, 142, 158, 176, 186, 329, 361], "permittivity_that_each_adds": [0.77, 0.01, 0.05, 0.24, 1.75, 0.05, 0.2, 0.11, 0.66, 0.1], "other_optical_frequencies_cm-1": [51, 165, 170, 180, 202], "highest_polar_longitudinal_frequency_cm-1": 368}, "ground_state": {"method": "r²SCAN+rVV10", "program": "dft", "energy_above_hull_meV_per_atom": 87, "magnetic_order": "none"}, "notes_on_the_results": {"notes": ["The least direct gap is only 0.72 eV in r²SCAN+rVV10, whose gaps are usually too narrow, and spin–orbit coupling is left out, so the electronic permittivity and the figures that follow from it may be far off.", "Of the 3.94 that the ions add to the mean permittivity, 1.75 comes from the vibration at 142 cm⁻¹ (kinetic energy 56% Se and 39% Bi), 0.77 from that at 32 cm⁻¹ (41% Se, 30% Bi and 29% Cu) and 0.66 from that at 329 cm⁻¹ (80% Al and 20% Se). The polar vibrations' mean frequency, weighted by what each adds and taken over inverse squares, is 66 cm⁻¹.", "The lowest optical vibration's kinetic energy is 41% Se, 30% Bi and 29% Cu, and the highest one's 85% Al and 14% Se.", "Spin–orbit coupling more than halves the gap in r²SCAN+rVV10, so these values, which leave it out, may be far off."]}, "run_times": {"this_property": ["r²SCAN+rVV10 finite-difference Γ-point phonons with their ground state (8 atoms, 200 k-points): 48 s on 16 vCPUs (AMD EPYC).", "r²SCAN DFPT permittivity and Born charges with their ground state (8 atoms, 200 k-points, further k-points of its own for the field's response): 19 s on 16 vCPUs (AMD EPYC).", "Together these used 18 vCPU-minutes."]}}